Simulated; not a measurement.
{"formula": "CsLiZn2Cl6", "space_group": "C2/c", "property": "Bader charges", "method": {"name": "r²SCAN+rVV10, with Bader's analysis of the density", "program": "our DFT code", "known_error": "In our tests on over 100 crystals, our DFT code's and VASP's mean charges of an element differed by 0.01 e in the median, and by about 0.3 e at most, in perchlorates, where our DFT code's match a calculation with all the electrons."}, "notes": ["Sites are numbered by element in the order of the structure's list, and are given only where an element's atoms differ by 0.05 e or more.", "A Bader charge is not an oxidation state: in a salt it's usually smaller, and in an alloy it also counts how the atoms share the space.", "Our own script averages the atoms' charges, and gives any maximum of the density on a bond between two like atoms of a non-metal or metalloid to those atoms.", "The remaining notes are on the crystal's structure and ground state.", "The gap of a halide in r²SCAN+rVV10 is typically 25 to 35% too narrow, by our tests."], "caution": "The crystal's structure or ground state is in some doubt; see the notes after the results.", "structure": {"cell": {"a": 13.348, "b": 12.677, "c": 6.439, "beta": 104.36}, "sites": [["Cs", "4e", 0, 0.1228, 0.25], ["Li", "4e", 0, 0.7264, 0.25], ["Zn", "8f", 0.2161, 0.4272, 0.2435], ["Cl", "8f", 0.0665, 0.364, 0.0567], ["Cl", "8f", 0.1293, 0.1317, 0.7934], ["Cl", "8f", 0.222, 0.4033, 0.604]], "relaxed_in": "r²SCAN+rVV10", "starting_structure": "a calculated one from the Alexandria database"}, "values": {"mean_charges_e": {"Cs": 0.87, "Li": 0.9, "Zn": 1.19, "Cl": -0.69}, "charges_of_unlike_sites_e": {"Cl1": -0.71, "Cl2": -0.74, "Cl3": -0.63}, "mean_basin_volumes_Å3": {"Cs": 36.8, "Li": 3.7, "Zn": 12.7, "Cl": 33.0}}, "ground_state": {"method": "r²SCAN+rVV10", "program": "our DFT code", "energy_above_hull_meV_per_atom": 64, "magnetic_order": "none"}, "notes_on_the_results": {"notes": ["The remaining notes are on the crystal's structure and ground state.", "The crystal's relaxation moved far from the starting structure."]}, "run_times": {"this_property": ["Our DFT code, r²SCAN+rVV10 single point with Bader charges (20 atoms, 75 k-points): 25 s on 16 vCPUs (Intel Xeon)."]}}